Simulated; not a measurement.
{"material": "amorphous C₅₂H₄₈ at 1.716 g/cm³", "family": "covalent amorphous films", "design": {"base": "C", "second": "H", "second_percent": 48, "third": null, "third_percent": 0, "fourth": null, "fourth_percent": 0, "packing": 75}, "nominal_atomic_percent": {"C": 52.0, "H": 48.0}, "method": "One cell of this glass, which learned potentials quenched from the melt and DFT then relaxed. One cell's values scatter about the glass's. Springs hindered gas molecules from forming while it was hot, and where there is Si they also hinder any O from bonding to C or H. The density is an input. So fast a quench leaves far more dangling bonds than a real film has, and the composition may really crystallise or unmix. VASP then calculated the cells in r²SCAN+rVV10 at one k-point, without spin. A cell counts as relaxed if no force is over 0.15 eV/Å. A learned potential proposes how the ions follow a strain or a field, and directions in which it slides are pinned. That can leave one cell's modulus a fifth too high. The moduli are Voigt's averages, an upper bound. Neighbours are counted within 0.4 Å of the sum of their covalent radii but not across four-membered rings, and their means are over the atoms other than hydrogen. The mean bond length averages each kind of bond's median, and leaves out bonds to hydrogen. The formation energy is from the elements' crystals and molecules, whose runs had their own cutoff and k-meshes, with no correction. The electrons' responses are plain r²SCAN's. The spectrum is of independent electrons on a finer mesh, with the empty bands raised by HSE06's shift. The index is at 633 nm, from ε∞ in a finite field, with that spectrum's dispersion. A defect's absorption can pull a cell's index below √ε∞.", "check_against_measurements": {"summary": "Against measurements on deposited films, at their measured densities, this method's mean error, and its root-mean-square error in a change, were: Young's modulus 15% high and 31% (9 cases, and 4 with no value); index 31% high and 76% (10 cases, and 7 with no value); dielectric constant κ 4% low and 23% (13 cases, and 1 with no value). Over amorphous materials of all sorts, they were 1% high and 2% for 50 bond lengths, and 1% high and 13% for 53 coordination numbers. The index did no better than predicting no change. No formation energy or thermal conductivity was compared.", "properties": {"Young's modulus": {"bar": "missed, with an error in a change of 31%, against a bar of 22% and 143% for predicting no change", "least_change_taken_as_resolved": "37%"}, "dielectric constant κ": {"bar": "missed, with an error in a change of 23%, against a bar of 15% and 40% for predicting no change", "least_change_taken_as_resolved": "27%"}, "mean bond length": {"bar": "missed, with an error in a change of 2.7% among films, against a bar of 2% and 22% for predicting no change", "least_change_taken_as_resolved": "4%"}, "mean coordination number": {"bar": "missed, with an error in a change of 13% (15% among films), against a bar of 10% and 69% for predicting no change", "least_change_taken_as_resolved": "17%"}}, "failed": {"refractive index": "an error in a change of 76%, against a bar of 3.5% and 18% for predicting no change"}}, "atoms_in_the_cell": {"C": 78, "H": 72}, "density_g_per_cm3": 1.716, "youngs_modulus_gpa": 77.247, "mean_coordination": 3.436, "mean_bond_length_angstrom": 1.483, "formation_energy_ev_per_atom": 0.099, "pressure_gpa": 7.933, "bulk_modulus_gpa": 77.75, "shear_modulus_gpa": 28.944, "failures": [], "structure_from_the_learned_potential": {"cubic_cell_side_angstrom": 9.922, "positions_angstrom": {"C": [[3.287, 6.899, 7.811], [9.27, 6.651, 5.122], [4.216, 2.432, 8.49], [8.665, 6.404, 9.095], [7.425, 4.959, 4.421], [4.494, 4.628, 7.172], [2.914, 8.989, 6.757], [8.903, 7.997, 4.419], [0.286, 1.369, 1.886], [5.115, 4.413, 9.494], [1.321, 5.715, 0.381], [5.397, 4.316, 3.126], [3.008, 7.054, 2.418], [5.957, 7.858, 4.601], [8.824, 5.418, 4.304], [0.597, 2.597, 2.495], [8.875, 8.826, 0.015], [0.789, 6.8, 5.569], [6.335, 3.254, 7.507], [7.268, 4.283, 7.974], [5.559, 3.784, 0.668], [7.432, 6.639, 8.564], [4.738, 7.016, 7.792], [1.226, 9.482, 0.491], [3.086, 7.84, 1.1], [1.697, 7.115, 3.172], [9.472, 3.397, 2.964], [8.079, 9.004, 5.272], [2.004, 3.105, 2.573], [6.232, 5.487, 3.685], [0.627, 2.209, 6.51], [6.97, 0.278, 9.287], [4.726, 3.908, 5.863], [1.773, 0.405, 4.02], [5.73, 4.557, 1.863], [8.815, 9.372, 6.533], [2.39, 7.667, 7.21], [5.44, 6.465, 4.578], [8.459, 4.026, 8.496], [7.87, 1.877, 1.907], [4.866, 9.417, 8.319], [1.367, 0.405, 1.61], [9.354, 5.106, 8.902], [6.406, 1.612, 1.683], [0.201, 4.735, 0.22], [5.719, 2.362, 0.585], [6.818, 7.932, 8.669], [4.722, 0.72, 4.734], [8.198, 3.038, 2.565], [1.277, 3.567, 6.543], [7.841, 0.36, 4.508], [4.622, 9.699, 3.584], [9.306, 7.351, 0.135], [2.745, 2.953, 1.271], [1.725, 8.147, 0.545], [1.929, 6.684, 4.604], [5.116, 1.717, 9.446], [8.64, 9.399, 1.443], [6.52, 5.809, 2.169], [7.568, 8.973, 9.213], [6.888, 8.154, 5.505], [5.629, 0.472, 9.031], [6.712, 5.603, 7.909], [7.264, 3.967, 5.378], [6.133, 3.534, 6.035], [9.728, 4.589, 3.737], [4.978, 3.676, 8.216], [1.053, 7.201, 6.827], [2.28, 0.254, 2.655], [3.61, 9.692, 7.842], [5.383, 5.818, 7.489], [5.498, 8.134, 8.195], [3.919, 9.119, 1.171], [0.869, 7.132, 0.272], [0.155, 9.662, 9.406], [8.886, 0.947, 1.671], [5.404, 8.617, 3.511], [3.737, 0.08, 2.398]], "H": [[0.253, 7.241, 7.551], [1.357, 1.421, 6.688], [8.323, 0.284, 7.029], [5.384, 8.066, 2.586], [4.073, 3.028, 5.862], [4.97, 8.901, 0.998], [2.153, 9.496, 4.605], [2.682, 3.835, 0.649], [1.367, 8.148, 3.143], [7.643, 9.112, 1.775], [9.78, 0.781, 9.282], [2.395, 2.103, 0.694], [6.228, 0.553, 1.556], [5.302, 0.285, 5.545], [2.303, 5.649, 4.614], [3.611, 9.717, 0.325], [4.037, 1.081, 2.054], [0.495, 9.272, 8.451], [7.239, 0.206, 3.625], [9.818, 8.493, 4.111], [6.666, 2.251, 7.768], [3.717, 7.506, 3.088], [7.539, 1.122, 9.64], [7.345, 1.097, 5.139], [2.572, 2.623, 3.372], [0.839, 4.824, 3.898], [7.574, 5.738, 1.899], [0.189, 5.249, 8.113], [4.141, 1.869, 7.565], [7.393, 3.671, 2.852], [3.792, 2.805, 1.463], [9.451, 4.752, 1.075], [7.037, 7.398, 6.259], [2.102, 9.61, 6.407], [2.01, 4.157, 2.839], [5.913, 1.896, 2.615], [4.427, 4.505, 5.023], [3.449, 4.864, 7.236], [1.741, 3.759, 7.511], [2.078, 1.309, 4.548], [0.558, 4.358, 6.353], [1.833, 5.548, 1.319], [6.118, 6.726, 1.743], [0.9, 6.542, 2.709], [8.918, 7.011, 1.118], [5.259, 1.621, 4.424], [3.061, 0.587, 8.269], [9.782, 2.104, 7.27], [2.048, 3.652, 5.777], [3.351, 6.024, 2.287], [2.763, 7.257, 5.006], [0.691, 0.387, 4.046], [5.531, 6.088, 5.584], [8.33, 7.78, 3.52], [0.57, 3.714, 0.137], [9.348, 8.884, 2.09], [8.782, 0.802, 4.192], [0.152, 2.024, 5.549], [9.837, 9.663, 6.301], [3.588, 7.212, 0.357], [3.21, 2.639, 8.854], [4.396, 6.416, 4.303], [8.193, 3.654, 5.835], [3.775, 1.05, 5.143], [2.075, 5.509, 9.54], [8.841, 8.547, 7.229], [8.697, 6.58, 6.047], [4.882, 3.477, 3.56], [3.608, 8.824, 5.922], [4.773, 5.431, 9.587], [2.916, 5.974, 8.208], [8.784, 3.004, 8.635]]}}, "structure_relaxed_by_dft": {"cubic_cell_side_angstrom": 9.922, "positions_angstrom": {"C": [[3.278, 6.91, 7.766], [9.259, 6.669, 5.126], [4.182, 2.416, 8.487], [8.676, 6.388, 9.053], [7.419, 4.973, 4.43], [4.489, 4.608, 7.173], [2.95, 9.021, 6.716], [8.901, 8.019, 4.419], [0.294, 1.363, 1.899], [5.104, 4.391, 9.495], [1.33, 5.705, 0.387], [5.386, 4.317, 3.144], [2.994, 7.045, 2.401], [5.954, 7.864, 4.602], [8.827, 5.428, 4.319], [0.609, 2.591, 2.524], [8.88, 8.825, 9.91], [0.778, 6.841, 5.566], [6.327, 3.215, 7.515], [7.269, 4.251, 7.954], [5.54, 3.776, 0.675], [7.437, 6.622, 8.535], [4.717, 7.004, 7.795], [1.24, 9.493, 0.478], [3.094, 7.832, 1.08], [1.676, 7.131, 3.147], [9.478, 3.396, 2.974], [8.075, 9.021, 5.272], [2.016, 3.1, 2.643], [6.206, 5.492, 3.7], [0.671, 2.192, 6.551], [6.957, 0.273, 9.248], [4.711, 3.892, 5.866], [1.79, 0.386, 4.04], [5.698, 4.553, 1.873], [8.809, 9.405, 6.537], [2.391, 7.72, 7.181], [5.411, 6.475, 4.588], [8.468, 4.001, 8.471], [7.88, 1.874, 1.9], [4.848, 9.385, 8.347], [1.371, 0.399, 1.612], [9.376, 5.085, 8.869], [6.417, 1.605, 1.689], [0.218, 4.716, 0.194], [5.715, 2.344, 0.577], [6.819, 7.912, 8.664], [4.747, 0.75, 4.722], [8.205, 3.043, 2.55], [1.292, 3.569, 6.544], [7.845, 0.378, 4.499], [4.635, 9.719, 3.58], [9.312, 7.342, 0.102], [2.774, 2.978, 1.345], [1.73, 8.141, 0.52], [1.916, 6.739, 4.594], [5.092, 1.7, 9.454], [8.652, 9.39, 1.422], [6.491, 5.805, 2.168], [7.558, 8.956, 9.197], [6.871, 8.174, 5.518], [5.611, 0.451, 9.035], [6.703, 5.579, 7.881], [7.264, 3.96, 5.365], [6.129, 3.493, 6.02], [9.728, 4.596, 3.755], [4.964, 3.64, 8.21], [1.042, 7.266, 6.816], [2.292, 0.269, 2.659], [3.564, 9.655, 7.895], [5.378, 5.786, 7.5], [5.478, 8.118, 8.188], [3.931, 9.114, 1.172], [0.873, 7.127, 0.254], [0.157, 9.679, 9.387], [8.897, 0.942, 1.665], [5.408, 8.628, 3.509], [3.744, 0.083, 2.398]], "H": [[0.248, 7.292, 7.553], [1.42, 1.421, 6.745], [8.302, 0.318, 7.025], [5.343, 8.058, 2.596], [4.053, 3.012, 5.873], [4.989, 8.903, 1.011], [2.168, 9.442, 4.577], [2.699, 3.875, 0.742], [1.339, 8.163, 3.09], [7.653, 9.099, 1.76], [9.771, 0.801, 9.289], [2.437, 2.131, 0.752], [6.244, 0.539, 1.575], [5.28, 0.295, 5.561], [2.316, 5.71, 4.624], [3.63, 9.725, 0.333], [4.046, 1.09, 2.047], [0.506, 9.317, 8.42], [7.245, 0.214, 3.611], [9.827, 8.51, 4.125], [6.665, 2.208, 7.758], [3.71, 7.49, 3.071], [7.539, 1.134, 9.548], [7.345, 1.119, 5.126], [2.578, 2.628, 3.457], [0.841, 4.822, 3.931], [7.552, 5.727, 1.903], [0.219, 5.236, 8.084], [4.076, 1.826, 7.576], [7.394, 3.684, 2.801], [3.82, 2.837, 1.55], [9.454, 4.722, 1.042], [7.018, 7.426, 6.284], [2.156, 9.66, 6.345], [2.01, 4.157, 2.908], [5.923, 1.905, 2.616], [4.413, 4.493, 5.027], [3.442, 4.841, 7.247], [1.75, 3.797, 7.511], [2.117, 1.267, 4.599], [0.549, 4.337, 6.331], [1.797, 5.542, 1.352], [6.097, 6.731, 1.742], [0.874, 6.537, 2.707], [8.898, 6.994, 1.077], [5.347, 1.619, 4.428], [2.962, 0.479, 8.395], [9.831, 2.095, 7.322], [2.068, 3.651, 5.776], [3.328, 6.006, 2.285], [2.745, 7.338, 4.974], [0.706, 0.374, 4.075], [5.495, 6.101, 5.596], [8.333, 7.812, 3.511], [0.598, 3.694, 0.11], [9.361, 8.862, 2.062], [8.796, 0.816, 4.195], [0.19, 1.973, 5.596], [9.83, 9.71, 6.303], [3.595, 7.193, 0.338], [3.18, 2.63, 8.872], [4.366, 6.425, 4.304], [8.196, 3.627, 5.817], [3.799, 1.136, 5.085], [2.129, 5.509, 9.583], [8.848, 8.581, 7.238], [8.68, 6.602, 6.052], [4.881, 3.474, 3.59], [3.69, 8.854, 5.923], [4.789, 5.423, 9.573], [2.863, 5.979, 8.105], [8.787, 2.975, 8.633]]}}, "run_times": ["melt and quenches on learned NEPs in LAMMPS, and an anneal on PET-MAD-S 1.6, 6 runs (150 atoms): 9,302 to 12,855 s each on 4 vCPUs (AMD EPYC).", "r²SCAN+rVV10 relaxation in VASP, 4 runs (150 atoms): 859 to 1,736 s each on 16 vCPUs (AMD EPYC, Intel Xeon).", "a step, with no result, 3 runs: 42 to 99 s each on 16 vCPUs (AMD EPYC, Intel Xeon).", "r²SCAN+rVV10 elastic constants in VASP, 4 runs (150 atoms): 851 to 2,537 s each on 16 vCPUs (AMD EPYC).", "HSE06 levels in VASP, 3 runs (150 atoms): 113 to 776 s each on 16 vCPUs (AMD EPYC, Intel Xeon).", "r²SCAN optical spectrum in VASP, 3 runs (150 atoms): 372 to 754 s each on 16 vCPUs (AMD EPYC, Intel Xeon)."]}